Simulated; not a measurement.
{"formula": "TeSe", "space_group": "P1", "property": "Seebeck coefficient against doping and temperature", "of": {"carriers": "electrons"}, "method": {"name": "Boltzmann equation at a constant relaxation time, on r²SCAN's bands with spin–orbit coupling and without rVV10", "program": "The DFT code and BoltzTraP2 26.3.1", "known_error": "In our tests on 18 doped crystals with gaps under 1 eV in r²SCAN, it missed 76 measured coefficients by 24 μV/K in the median, and nine in ten by under 100. Our checks add no k-points between the lines that a note describes, so a value can occasionally be off by several times what they show, above all where many bands cross near an edge, as in a supercell."}, "notes": ["Each mass is that of one parabolic band with as many electrons and the same conductivity or Seebeck coefficient. Those are of the electrons alone, and count the undoped crystal's own among them.", "The values without an axis are for grains of all orientations side by side. In so low a symmetry the axes are the conductivity's principal ones, which are found anew at each doping and temperature.", "While one sign of carrier conducts, the coefficient depends on how the relaxation time changes with energy, and not on its length. The second set of values has scattering in proportion to the density of states, which in doped crystals missed measurements by more, nearly always falling short, and sometimes had the wrong sign.", "Doping only moves the Fermi level in the static crystal's bands, which is crude at 10²¹ per cm³. Phonon drag and polarons are left out, and whether the crystal can be so doped or so heated isn't calculated.", "The remaining notes are on the crystal's structure and ground state.", "Without spin–orbit coupling, a narrow gap in r²SCAN+rVV10 of a compound of Sb, Te, Hg or Tl can be too wide as well as too narrow.", "With spin–orbit coupling a gap in r²SCAN+rVV10 is usually too narrow, so it needn't be nearer the real one than the gap without."], "caution": "Some of these results are doubtful; see the notes after them.", "structure": {"cell": {"a": 4.314, "b": 4.361, "c": 10.986, "alpha": 89.07, "beta": 89.46, "gamma": 61.12}, "sites": [["Te", "1a", 0, 0, 0], ["Te", "1a", 0.0043, 0.9924, 0.5149], ["Te", "1a", 0.7362, 0.7229, 0.336], ["Se", "1a", 0.5047, 0.2229, 0.1666], ["Se", "1a", 0.504, 0.23, 0.6816], ["Se", "1a", 0.7339, 0.7725, 0.8357]], "relaxed_in": "r²SCAN+rVV10", "starting_structure": "a calculated one from the Materials Project"}, "values": {"net_doping_per_cm3": [1e+18, 1e+19, 1e+20, 1e+21], "seebeck_coefficient_microvolt_per_K": {"300 K": [-317, -150, -74, -55], "600 K": [-444, -283, -155, -98], "900 K": [-16, -328, -234, -134]}, "seebeck_coefficient_with_scattering_by_density_of_states_microvolt_per_K": {"300 K": [-242, -71, 11, 14], "600 K": [-344, -160, -15, 19], "900 K": [-227, -227, -71, 12]}, "seebeck_coefficient_by_axis_microvolt_per_K": {"best conducting": {"300 K": [-321, -150, -70, -61], "600 K": [-437, -280, -154, -105], "900 K": [47, -316, -237, -139]}, "second": {"300 K": [-313, -149, -79, -52], "600 K": [-448, -286, -157, -93], "900 K": [-74, -339, -233, -128]}, "third": {"300 K": [-315, -152, -78, -48], "600 K": [-451, -286, -153, -91], "900 K": [-89, -340, -230, -128]}}, "conductivity_over_relaxation_time_1e18_per_ohm_m_s": {"300 K": [0.17, 1.5, 9.0, 43], "600 K": [0.12, 1.1, 7.5, 41], "900 K": [0.38, 0.79, 5.9, 37]}, "conductivity_over_relaxation_time_by_axis_1e18_per_ohm_m_s": {"best conducting": {"300 K": [0.23, 2.2, 12, 61], "600 K": [0.16, 1.5, 10, 58], "900 K": [0.58, 1.1, 8.2, 54]}, "second": {"300 K": [0.14, 1.3, 7.9, 39], "600 K": [0.1, 0.91, 6.6, 36], "900 K": [0.31, 0.68, 5.2, 32]}, "third": {"300 K": [0.12, 1.1, 6.9, 29], "600 K": [0.086, 0.78, 5.7, 28], "900 K": [0.25, 0.58, 4.4, 26]}}, "undoped_seebeck_coefficient_microvolt_per_K": {"300 K": -221, "600 K": -18, "900 K": 79}, "undoped_seebeck_coefficient_with_scattering_by_density_of_states_microvolt_per_K": {"300 K": -701, "600 K": -357, "900 K": -199}, "undoped_seebeck_coefficient_by_axis_microvolt_per_K": {"best conducting": {"300 K": -114, "600 K": 51, "900 K": 142}, "second": {"300 K": -290, "600 K": -72, "900 K": 17}, "third": {"300 K": -376, "600 K": -111, "900 K": 1}}, "undoped_conductivity_over_relaxation_time_1e18_per_ohm_m_s": {"300 K": 4.9e-05, "600 K": 0.03, "900 K": 0.38}, "undoped_conductivity_over_relaxation_time_by_axis_1e18_per_ohm_m_s": {"best conducting": {"300 K": 7.4e-05, "600 K": 0.046, "900 K": 0.59}, "second": {"300 K": 4.1e-05, "600 K": 0.024, "900 K": 0.3}, "third": {"300 K": 3.3e-05, "600 K": 0.02, "900 K": 0.24}}, "undoped_carriers_of_each_sign_per_cm3": {"300 K": 180000000000000.0, "600 K": 1.5e+17, "900 K": 2.5e+18}, "fermi_level_above_the_conduction_band_bottom_eV": {"300 K": [-0.02, 0.06, 0.19, 0.38], "600 K": [-0.13, -0.01, 0.15, 0.36], "900 K": [-0.21, -0.11, 0.08, 0.32]}, "conductivity_mass_in_electron_masses": {"300 K": [0.17, 0.18, 0.31, 0.65], "600 K": [0.25, 0.27, 0.37, 0.69], "900 K": [0.39, 0.4, 0.47, 0.75]}, "seebeck_mass_in_electron_masses": {"300 K": [0.25, 0.28, 0.55, 1.9], "600 K": [0.41, 0.45, 0.69, 1.8], "900 K": [0.72, 0.74, 0.93, 1.7]}, "highest_power_factor_over_relaxation_time_1e10_W_per_m_K2_s": {"300 K": 13, "600 K": 40, "900 K": 67}, "doping_at_that_power_factor_per_cm3": {"300 K": 1e+21, "600 K": 1e+21, "900 K": 1e+21}, "seebeck_coefficient_at_that_power_factor_microvolt_per_K": {"300 K": -55, "600 K": -98, "900 K": -134}, "with_a_coefficient_of_at_least_100_microvolt_per_K": {"highest_power_factor_over_relaxation_time_1e10_W_per_m_K2_s": {"300 K": 4.3, "600 K": 39}, "doping_at_that_power_factor_per_cm3": {"300 K": 3e+19, "600 K": 9e+20}, "seebeck_coefficient_at_that_power_factor_microvolt_per_K": {"300 K": -101, "600 K": -100}}, "gap_of_these_bands_eV": 0.53}, "ground_state": {"method": "r²SCAN+rVV10", "program": "dft", "energy_above_hull_meV_per_atom": 2, "magnetic_order": "none"}, "notes_on_the_results": {"notes": ["The undoped crystal's own electrons and holes change the coefficient by 10 μV/K or more up to 10¹⁸ per cm³ at 600 K and up to 10¹⁹ at 900 K, and the second set's often at heavier doping and lower temperature too. Those values hang on the gap, and on giving electrons and holes the same relaxation time. r²SCAN usually makes a gap too narrow. HSE06 gives these bands a gap of 0.86 eV.", "The bands have a gap of 0.53 eV, against a gap of 0.66 eV without spin–orbit coupling.", "Within 0.3 eV of their bottom, the conduction bands have minima at a point near k = (0.32, −0.33, 0) (2 valleys, with one spin), at a point near k = (0.33, −0.33, 0) (2 valleys, with one spin, 0.02 eV higher), at a point near k = (0.01, 0.03, −0.14) (2 valleys, with one spin, 0.14 eV higher) and at Γ (one valley, with one spin, 0.15 eV higher). Here k is in the reciprocal axes of the conventional cell. Valleys with a barrier of under 15 meV between them count as one. Where the coupling parts the spins, a valley that is named for a point may lie beside it. Where two bands cross, the interpolation can make the crossing look like a valley.", "The sums count the calculated bands' states within 1.2 eV of the band edges, with BoltzTraP2's limit on the Fermi function's argument (fd._FD_XMAX) set to 60. For the second set, our script finds the mean squared velocity at each energy in bins of 0.005 meV, on up to eight randomly shifted k-meshes.", "BoltzTraP2 interpolated the bands from 4,836 k-points that symmetry leaves distinct, and misses further points near the edges by about 2 meV. The crystal's lattice planes lie up to 11.0 Å apart, so each k-point near a band edge was put on a line of 16 across the zone, at right angles to those planes. As a check, the sums were repeated with lines of half as many, and with a Fourier series that is smoother from one line to the next, each time with other random shifts. That changes the given tables of Seebeck coefficients and conductivities by 4% or less, with a coefficient's size taken as at least 86 μV/K and at most 500.", "The undoped values hang on the gap, and the coefficient above all on the assumption that electrons and holes have the same relaxation time. At 900 K the two sets disagree even in its sign, so the bands alone don't settle it. At 300 K they hold only for a perfect crystal, since a real one's defects can outnumber so few carriers.", "The highest power factor is sought among the dopings of 10¹⁷ to 10²¹ per cm³ that give the coefficient the carriers' own sign, and leave the Fermi level within 0.5 eV of the gap. At 300, 600 and 900 K it is still rising at one of those limits. At 300 and 600 K its coefficient is under 100 μV/K in size, so the carriers' own conduction of heat would leave a poor thermoelectric."]}, "run_times": {"this_property": ["r²SCAN single point, 2 runs (6 atoms): 10 s (50 k-points) and 26 s (252 k-points) on 4 vCPUs (Intel Xeon).", "r²SCAN single point with band energies, 4 runs (6 atoms, 140 k-points): from 14 s (bands at 15 k-points) to 56 s (bands at 370 k-points) on 4 vCPUs, summing to 2.0 min.", "r²SCAN single point with band energies (6 atoms, 140 k-points, bands at 15 k-points): 5 s on 16 vCPUs (AMD EPYC).", "r²SCAN+SOC single point with band energies, 3 runs (6 atoms, 112 k-points): from 43 s (bands at 127 k-points) to 70 s (bands at 306 k-points) on 16 vCPUs (AMD EPYC), summing to 2.9 min.", "r²SCAN+SOC single point with band energies, 17 runs (6 atoms, 112 k-points): from 3.9 min to 11 min (both of those: bands at 246 k-points) on 4 vCPUs (Intel Xeon), summing to 2.2 h.", "BoltzTraP2, band interpolation and Boltzmann transport, 2 runs (6 atoms, 18 bands, 4,836 irreducible k-points): 3.4 to 7.4 min each on 16 vCPUs (AMD EPYC).", "BoltzTraP2, band interpolation and Boltzmann transport (6 atoms, 18 bands, 2,420 irreducible k-points): 92 s on 4 vCPUs (AMD EPYC).", "BoltzTraP2, band interpolation and search for valleys (6 atoms, 18 bands, 671 irreducible k-points): 7 s on 4 vCPUs (AMD EPYC).", "Together these used 13 vCPU-hours."]}}